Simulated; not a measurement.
{"formula": "SbPSe3", "space_group": "Pnma", "property": "band gap", "method": {"name": "HSE06, without phonons or spin–orbit coupling, but for the values that name the coupling", "program": "dft", "known_error": "In our tests on 27 semiconductors to which it gave under 1 eV, HSE06 missed the measured gap by 0.2 eV on average."}, "notes": ["HSE06's band edges were sought on its k-mesh, at points where the ground state's bands lie at or near their edges, and where its own levels pointed to a narrower gap. So a place that symmetry doesn't fix is usually taken from those bands, and is only rough.", "The change that spin–orbit coupling makes to the gap is from HSE06 made self-consistent with it.", "Coordinates of k are in the reciprocal axes of the conventional cell."], "structure": {"cell": {"a": 9.251, "b": 3.777, "c": 14.223}, "sites": [["Sb", "4c", 0.0451, 0.25, 0.1405], ["P", "4c", 0.1398, 0.25, 0.5438], ["Se", "4c", 0.0147, 0.25, 0.3935], ["Se", "4c", 0.1773, 0.25, 0.9774], ["Se", "4c", 0.2833, 0.25, 0.7119]], "relaxed_in": "r²SCAN+rVV10", "starting_structure": "a calculated one from the Alexandria database"}, "values": {"band_gap_eV": 0.72, "gap_type": "indirect", "valence_top_at": "near k = (0, 0.16, 0)", "conduction_bottom_at": "near k = (0.47, 0, 0)", "least_direct_gap_eV": 0.97, "least_direct_gap_at": "near k = (0.47, 0, 0)", "band_gap_with_spin_orbit_eV": 0.71, "least_direct_gap_with_spin_orbit_eV": 0.95}, "ground_state": {"method": "r²SCAN+rVV10", "program": "dft", "energy_above_hull_meV_per_atom": 92, "band_gap_eV": 0.45, "band_gap_with_spin_orbit_eV": 0.44, "magnetic_order": "none"}, "run_times": {"this_property": ["HSE06 single point with band energies (20 atoms, 32 k-points, bands at 7 k-points): 77 s on 32 vCPUs (Intel Xeon).", "HSE06 single point with band energies (20 atoms, 10 k-points, bands at 2 k-points): 38 s on 16 vCPUs (Intel Xeon).", "HSE06+SOC single point with band energies (20 atoms, 10 k-points, bands at 2 k-points): 4.5 min on 32 vCPUs (Intel Xeon).", "Together these used 3.3 vCPU-hours."]}}